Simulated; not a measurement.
{"formula": "Co5PdPt6", "space_group": "Cmmm", "property": "relaxed structure and formation energy", "method": {"name": "r²SCAN", "program": "our DFT code", "known_error": "On magnetic metals in our tests, it missed measured formation enthalpies by 0.08 eV per atom and volumes by 2% on average. Its competing phases and elements may have used any of our builds. Put on one zero, their energies agreed within 0.13 meV per atom in nine of ten, but about one magnetic run in fifty ended in another state."}, "notes": ["A learned potential took the relaxation's first steps, and DFT finished it. No distortion of lower symmetry was looked for, except any that an order of spins or orbitals brings, so the crystal may be unstable against one.", "The values with spin–orbit coupling rest on a further run, with no atom moved and the spins started along c. All the others leave it out. In our tests on six compounds, our DFT code and VASP differed by 0.01 eV per atom on average in the coupling's effect on the formation energy.", "The hull is built from a list of measured and predicted phases of these elements, in the same method. Most of those were relaxed by a learned potential and then loosely by DFT, which in a few left the potential's cell as it was.", "In our tests the cohesive energies of 22 transition metals missed by 0.4 eV per atom on average, and a compound carries its elements' errors in proportion.", "The states at the Fermi level are averaged over about 0.1 eV.", "A label such as Co1 counts that element's sites, in the structure's order.", "The formation energy is relative to ferromagnetic fcc Co (lower in r²SCAN than its usual form), fcc Pd (ferromagnetic in r²SCAN, unlike the real metal; the moments lower that metal by about 10 meV per Pd atom) and fcc Pt.", "Our list of phases has no other structure of this formula, so none was compared.", "r²SCAN puts the magnetic metals Cr, Fe and Co too low in energy beside many of their compounds, so one that has been made can seem unstable, most of all where that element is among its competing phases. In our tests, the formation energies of CoSb, Co₂P, Zr₂Co, HfCo₂, FeGe, FeSi and Cr₃Si lay about 0.1 to 0.2 eV per atom above measured ones, but those of Pt's alloys with Cr or Fe (CrPt₃, FePt, FePt₃ and Fe₃Pt) lay about as far below.", "r²SCAN can give a metal moments that are too large, or that the real one lacks, and can choose the wrong order."], "values": {"formation_energy_eV_per_atom": -0.128, "energy_above_hull_meV_per_atom": 8, "cohesive_energy_eV_per_atom": 5.28, "band_gap_eV": 0.0, "states_at_fermi_level_per_eV_per_atom": 0.54, "unenhanced_sommerfeld_coefficient_mJ_per_K2_per_mol_of_atoms": 1.28, "density_g_per_cm3": 15.8, "volume_Å3_per_atom": 13.76, "magnetic_order": "ferromagnetic", "kind_of_order_is_decided_in_this_method": true, "net_moment_μB_per_formula_unit": 13.11, "formation_energy_with_spin_orbit_eV_per_atom": -0.115, "band_gap_with_spin_orbit_eV": 0.0, "states_at_fermi_level_with_spin_orbit_per_eV_per_atom": 0.6, "dimensions_of_bonding": 3, "is_polar": false, "nearest_neighbours_Å": {"Co–Co": 2.6, "Co–Pt": 2.62, "Pd–Pt": 2.72}, "neighbours": {"Co1": "8 Pt (4 at 2.64 and 4 at 2.66 Å) and 4 Co at 2.70 Å [cuboctahedron]", "Co2": "8 Pt (2 at 2.62, 2 at 2.64 and 4 at 2.66 Å) and 4 Co at 2.70 Å [cuboctahedron]", "Co3": "2 Co at 2.60 Å, 8 Pt (2 at 2.64, 4 at 2.72 and 2 at 2.78 Å) and 2 Pd at 2.76 Å [cuboctahedron]", "Pd": "8 Pt (4 at 2.72 and 4 at 2.75 Å) and 4 Co at 2.76 Å [cuboctahedron]", "Pt1": "6 Co (2 at 2.62, 2 at 2.64 and 2 at 2.78 Å), 4 Pt at 2.71 Å and 2 Pd at 2.75 Å [cuboctahedron]", "Pt2": "7 Co (2 at 2.64, 3 at 2.66 and 2 at 2.72 Å), 4 Pt (2 at 2.68 and 2 at 2.71 Å) and 1 Pd at 2.72 Å [cuboctahedron]"}, "shortest_distances_of_other_pairs_Å": {"Pd–Pd": 3.84}, "lowest_mixture_of_other_formulas": [{"formula": "CoPt2", "space_group": "I4/mmm", "share_of_atoms": 0.4, "formation_energy_eV_per_atom": -0.152, "structure_is_from": "Alexandria"}, {"formula": "CoPdPt2", "space_group": "P4/mmm", "share_of_atoms": 0.333, "formation_energy_eV_per_atom": -0.133, "structure_is_by_analogy": true}, {"formula": "Co3Pt", "space_group": "P6_3/mmc", "share_of_atoms": 0.267, "formation_energy_eV_per_atom": -0.117, "structure_is_from": "the Materials Project"}], "energy_above_that_mixture_meV_per_atom": 8}, "structure": {"cell": {"a": 3.845, "b": 11.392, "c": 7.541}, "sites": [["Co", "2a", 0, 0, 0], ["Co", "4i", 0, 0.3333, 0], ["Co", "4j", 0, 0.3267, 0.5], ["Pd", "2d", 0, 0, 0.5], ["Pt", "4l", 0, 0.5, 0.2398], ["Pt", "8n", 0, 0.168, 0.2446]], "relaxed_in": "r²SCAN", "before_relaxation": {"source": "a calculated one from the Alexandria database", "space_group": "Cmmm", "cell": {"a": 3.822, "b": 11.51, "c": 7.577}, "sites": [["Co", "2a", 0, 0, 0], ["Co", "4i", 0, 0.3326, 0], ["Co", "4j", 0, 0.3247, 0.5], ["Pd", "2d", 0, 0, 0.5], ["Pt", "4l", 0, 0.5, 0.239], ["Pt", "8n", 0, 0.1682, 0.2433]]}}, "run_times": {"relaxation_and_ground_state": ["The learned potential PET-OMat, first guess at the structure, which DFT may not use (12 atoms): 10 s on 4 vCPUs (Intel Xeon).", "Our DFT code, r²SCAN single point, 2 runs (12 atoms): 14 s (300 k-points, light settings) and 18 s (48 k-points, spin-polarised) on 4 vCPUs (AMD EPYC).", "Our DFT code, r²SCAN single point, 32 runs (spin-polarised): from 9 s (12 atoms, 300 k-points, light settings) to 2.1 min (48 atoms, 72 k-points, light settings) on 16 vCPUs (AMD EPYC), summing to 26 min.", "Our DFT code, r²SCAN relaxation, 3 runs (spin-polarised): from 31 s (12 atoms, 240 k-points, 6 steps) to 5.1 min (24 atoms, 120 k-points, 12 steps) on 16 vCPUs (AMD EPYC), summing to 7.1 min.", "Our DFT code, r²SCAN single point (12 atoms, 300 k-points, spin-polarised, light settings): 37 s on 16 vCPUs (AMD EPYC).", "Our DFT code, r²SCAN single point with band energies (12 atoms, 600 k-points, bands at 204 k-points, spin-polarised): 51 s on 16 vCPUs (AMD EPYC).", "Our DFT code, r²SCAN single point with density of states (12 atoms, 108 k-points, 864-point k-mesh for the density of states, spin-polarised): 26 s on 16 vCPUs (AMD EPYC).", "Our DFT code, r²SCAN+SOC single point with density of states (12 atoms, 108 k-points, 864-point k-mesh for the density of states): 74 s on 16 vCPUs (AMD EPYC).", "Together these used 9.6 vCPU-hours."]}}